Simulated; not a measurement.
{"formula": "AgZnAsO4", "space_group": "I-4", "property": "spin–orbit splittings at the band edges", "method": {"name": "r²SCAN with spin–orbit coupling", "program": "dft", "known_error": "In our tests on 11 semiconductors with no atom heavier than tellurium, r²SCAN's split-off energies were typically 5% under the measured ones (in Carrier and Wei, arXiv:cond-mat/0403409), while its gaps are usually too narrow, and its spin splittings have had only one test against measurement (Sakano et al., arXiv:1205.3005)."}, "notes": ["The bands, and so the gap, were made self-consistent with spin–orbit coupling, with no atom moved.", "Coordinates of k are in the reciprocal axes of the conventional cell.", "The remaining notes are on the crystal's structure and ground state.", "r²SCAN puts Cu's and Ag's filled d levels too high, so such a compound's gap is typically 0.8 to 1.5 eV too narrow, and can close."], "structure": {"cell": {"a": 5.048, "c": 8.002}, "sites": [["Ag", "2a", 0, 0, 0], ["Zn", "2c", 0, 0.5, 0.25], ["As", "2b", 0, 0, 0.5], ["O", "8g", 0.1661, 0.2216, 0.3805]], "relaxed_in": "r²SCAN", "starting_structure": "a calculated one from the Alexandria database"}, "values": {"r²SCAN_gap_without_the_coupling_eV": 1.5, "r²SCAN_gap_with_the_coupling_eV": 1.44, "valence_top_at": "near k = (0.02, 0.58, 0.02)", "conduction_bottom_at": "Γ", "valence_spin_splitting_meV": 38, "conduction_spin_splitting_meV": 0, "conduction_spin_splitting_coefficient_α_eV_Å": "under 0.05"}, "ground_state": {"method": "r²SCAN", "program": "dft", "energy_above_hull_meV_per_atom": 19, "magnetic_order": "none"}, "notes_on_the_results": {"notes": ["Without the coupling, neither edge is a threefold level that lies clear of the other bands, so no split-off energy is given.", "Spins at the valence edge: the band's two branches lie 38 meV apart. The edge is a valley away from the k-points at which time reversal makes them meet, so it has no linear coefficient. Of such points the band comes nearest to the edge at the zone-boundary point k = (0.5, 0, 0.5), 34 meV lower, near which its branches part by 2αk, with α of 0.09 eV Å roughly along [3 0 −1], 0.07 roughly along [0 3 −1], and next to nothing at right angles to both.", "Spins at the conduction edge: the band's two branches lie within 1 meV of each other. Near Γ they have no splitting that is linear in k, or one with a coefficient under 0.05 eV Å. The fit gives about 0.019, which is too small to be resolved here."]}, "run_times": {"this_property": ["r²SCAN+SOC single point with band energies (7 atoms, 5×5×5 k-mesh, with a search for the band edges over many further k-points): 15 s on 16 vCPUs (AMD EPYC)."]}}